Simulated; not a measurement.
{"formula": "Mg3PtO2(BO3)2", "space_group": "C2/m", "property": "infrared spectrum", "method": {"name": "r²SCAN, from the harmonic vibrations at Γ and the Born charges", "program": "dft", "known_error": "In our tests of r²SCAN on 200 measured infrared and Raman lines of 41 crystals, half of the frequencies were within 1.6% and nine in ten within 7%, soft ones worst, but no intensity was compared with a measurement."}, "notes": ["By symmetry, the optical modes are 12Ag + 6Bg, seen in Raman spectra alone; and 7Au + 14Bu, seen in infrared spectra alone.", "Only a few kinds of bond are examined in naming a mode's motion, so it may also stretch others.", "The lines are at their harmonic, transverse frequencies. Stability away from Γ wasn't calculated. Intensities are areas, averaged over directions and for a mole of the formula as it's written. A relative one has the largest as 100, and is null where symmetry forbids the line. Brackets give the direction of the field that is absorbed. Only the main shares of the kinetic energy are given.", "The values leave out spin–orbit coupling.", "The remaining notes are on the crystal's structure and ground state.", "In our tests on compounds of Rh, Ir, Pd, Pt or Au with oxygen or a halogen, the gap in r²SCAN was typically 30 to 50% narrower than HSE06's, which may itself be too wide."], "caution": "Some of these results are doubtful; see the notes after them.", "structure": {"cell": {"a": 16.818, "b": 3.118, "c": 5.214, "beta": 90.37}, "sites": [["Mg", "2a", 0, 0, 0], ["Mg", "4i", 0.185, 0, 0.3338], ["Pt", "2d", 0, 0.5, 0.5], ["B", "4i", 0.3503, 0, 0.1572], ["O", "4i", 0.0589, 0, 0.342], ["O", "4i", 0.3088, 0, 0.38], ["O", "4i", 0.3223, 0, 0.9164], ["O", "4i", 0.4363, 0, 0.1704]], "relaxed_in": "r²SCAN", "starting_structure": "a calculated one from the Open Quantum Materials Database"}, "values": {"infrared_active_lines": 21, "strongest_line_cm-1": 1423, "its_intensity_km_per_mol": 2184, "total_intensity_km_per_mol": 9694, "highest_polar_longitudinal_frequency_cm-1": 1504, "lines": [{"frequency_cm-1": 95, "symmetry": "Au (∥ b)", "relative_intensity": 0, "raman_active": false, "kinetic_energy": "O 42%, Mg 33%, Pt 22%"}, {"frequency_cm-1": 151, "symmetry": "Bu (⊥ b)", "relative_intensity": 0, "raman_active": false, "kinetic_energy": "O 39%, Pt 28%, Mg 27%"}, {"frequency_cm-1": 166, "symmetry": "Bg", "relative_intensity": null, "raman_active": true, "kinetic_energy": "Mg 53%, O 41%"}, {"frequency_cm-1": 181, "symmetry": "Ag", "relative_intensity": null, "raman_active": true, "kinetic_energy": "Mg 46%, O 45%"}, {"frequency_cm-1": 201, "symmetry": "Bu (⊥ b)", "relative_intensity": 3, "raman_active": false, "kinetic_energy": "Mg 43%, Pt 36%, O 19%"}, {"frequency_cm-1": 225, "symmetry": "Au (∥ b)", "relative_intensity": 0, "raman_active": false, "kinetic_energy": "Mg 48%, O 34%, Pt 16%"}, {"frequency_cm-1": 230, "symmetry": "Au (∥ b)", "relative_intensity": 5, "raman_active": false, "kinetic_energy": "O 78%, Mg 19%", "motion": "turns BO₃ groups"}, {"frequency_cm-1": 257, "symmetry": "Bg", "relative_intensity": null, "raman_active": true, "kinetic_energy": "O 91%", "motion": "turns BO₃ groups"}, {"frequency_cm-1": 277, "symmetry": "Bg", "relative_intensity": null, "raman_active": true, "kinetic_energy": "O 96%", "motion": "turns BO₃ groups"}, {"frequency_cm-1": 292, "symmetry": "Bu (⊥ b)", "relative_intensity": 14, "raman_active": false, "kinetic_energy": "O 71%, Mg 21%"}, {"frequency_cm-1": 313, "symmetry": "Bu (⊥ b)", "relative_intensity": 3, "raman_active": false, "kinetic_energy": "Mg 88%"}, {"frequency_cm-1": 318, "symmetry": "Ag", "relative_intensity": null, "raman_active": true, "kinetic_energy": "O 74%", "motion": "shifts BO₃ groups"}, {"frequency_cm-1": 326, "symmetry": "Ag", "relative_intensity": null, "raman_active": true, "kinetic_energy": "Mg 72%, O 23%", "motion": "stretches Mg–O"}, {"frequency_cm-1": 362, "symmetry": "Bu (⊥ b)", "relative_intensity": 23, "raman_active": false, "kinetic_energy": "Mg 62%, O 27%", "motion": "stretches Mg–O"}, {"frequency_cm-1": 362, "symmetry": "Ag", "relative_intensity": null, "raman_active": true, "kinetic_energy": "O 75%, Mg 18%", "motion": "stretches Mg–O"}, {"frequency_cm-1": 366, "symmetry": "Au (∥ b)", "relative_intensity": 26, "raman_active": false, "kinetic_energy": "Mg 49%, O 42%", "motion": "stretches Mg–O"}, {"frequency_cm-1": 379, "symmetry": "Bg", "relative_intensity": null, "raman_active": true, "kinetic_energy": "O 49%, Mg 45%", "motion": "stretches Mg–O"}, {"frequency_cm-1": 399, "symmetry": "Bu (⊥ b)", "relative_intensity": 26, "raman_active": false, "kinetic_energy": "Mg 52%, O 33%", "motion": "stretches Mg–O"}, {"frequency_cm-1": 403, "symmetry": "Au (∥ b)", "relative_intensity": 1, "raman_active": false, "kinetic_energy": "O 62%, Mg 34%", "motion": "stretches Mg–O"}, {"frequency_cm-1": 407, "symmetry": "Bu (⊥ b)", "relative_intensity": 33, "raman_active": false, "kinetic_energy": "O 53%, Mg 43%", "motion": "stretches Mg–O"}, {"frequency_cm-1": 417, "symmetry": "Ag", "relative_intensity": null, "raman_active": true, "kinetic_energy": "O 92%", "motion": "stretches Mg–O"}, {"frequency_cm-1": 434, "symmetry": "Ag", "relative_intensity": null, "raman_active": true, "kinetic_energy": "O 55%, Mg 39%", "motion": "stretches Mg–O"}, {"frequency_cm-1": 542, "symmetry": "Bu (⊥ b)", "relative_intensity": 16, "raman_active": false, "kinetic_energy": "O 75%, Mg 22%", "motion": "stretches Mg–O"}, {"frequency_cm-1": 570, "symmetry": "Au (∥ b)", "relative_intensity": 43, "raman_active": false, "kinetic_energy": "O 88%", "motion": "stretches Pt–O"}, {"frequency_cm-1": 573, "symmetry": "Bg", "relative_intensity": null, "raman_active": true, "kinetic_energy": "O 100%", "motion": "stretches Pt–O"}, {"frequency_cm-1": 601, "symmetry": "Ag", "relative_intensity": null, "raman_active": true, "kinetic_energy": "O 98%", "motion": "stretches Pt–O and Mg–O"}, {"frequency_cm-1": 609, "symmetry": "Bu (⊥ b)", "relative_intensity": 8, "raman_active": false, "kinetic_energy": "O 86%", "motion": "stretches Pt–O and Mg–O"}, {"frequency_cm-1": 637, "symmetry": "Ag", "relative_intensity": null, "raman_active": true, "kinetic_energy": "O 89%", "motion": "bends BO₃ groups"}, {"frequency_cm-1": 662, "symmetry": "Bu (⊥ b)", "relative_intensity": 3, "raman_active": false, "kinetic_energy": "O 83%", "motion": "bends BO₃ groups"}, {"frequency_cm-1": 674, "symmetry": "Ag", "relative_intensity": null, "raman_active": true, "kinetic_energy": "O 94%", "motion": "bends BO₃ groups"}, {"frequency_cm-1": 685, "symmetry": "Bu (⊥ b)", "relative_intensity": 0, "raman_active": false, "kinetic_energy": "O 91%", "motion": "bends BO₃ groups"}, {"frequency_cm-1": 707, "symmetry": "Au (∥ b)", "relative_intensity": 20, "raman_active": false, "kinetic_energy": "B 77%, O 23%", "motion": "bends BO₃ groups"}, {"frequency_cm-1": 708, "symmetry": "Bg", "relative_intensity": null, "raman_active": true, "kinetic_energy": "B 77%, O 23%", "motion": "bends BO₃ groups"}, {"frequency_cm-1": 914, "symmetry": "Bu (⊥ b)", "relative_intensity": 22, "raman_active": false, "kinetic_energy": "O 84%, B 16%", "motion": "stretches B–O"}, {"frequency_cm-1": 932, "symmetry": "Ag", "relative_intensity": null, "raman_active": true, "kinetic_energy": "O 92%", "motion": "stretches B–O"}, {"frequency_cm-1": 1124, "symmetry": "Bu (⊥ b)", "relative_intensity": 96, "raman_active": false, "kinetic_energy": "B 56%, O 43%", "motion": "stretches B–O antisymmetrically"}, {"frequency_cm-1": 1240, "symmetry": "Ag", "relative_intensity": null, "raman_active": true, "kinetic_energy": "B 61%, O 39%", "motion": "stretches B–O antisymmetrically"}, {"frequency_cm-1": 1423, "symmetry": "Bu (⊥ b)", "relative_intensity": 100, "raman_active": false, "kinetic_energy": "B 75%, O 25%", "motion": "stretches B–O antisymmetrically"}, {"frequency_cm-1": 1440, "symmetry": "Ag", "relative_intensity": null, "raman_active": true, "kinetic_energy": "B 75%, O 25%", "motion": "stretches B–O antisymmetrically"}]}, "ground_state": {"method": "r²SCAN", "program": "dft", "energy_above_hull_meV_per_atom": 0, "magnetic_order": "none"}, "notes_on_the_results": {"notes": ["The second strongest line, at 1124 cm⁻¹, is 96% as strong as the strongest, so a small error could make them change places.", "The Born charges, as means over directions and each element's atoms, are 2.19 for Mg, 2.75 for Pt, 2.07 for B and −1.68 for O. A line's dipole needn't follow from the mean Born charges, since their principal values run from 1.09 to 2.82 for Mg, from 1.18 to 4.56 for Pt, from 0.81 to 2.95 for B and from −2.85 to −0.71 for O."]}, "run_times": {"this_property": ["r²SCAN DFPT Γ-point phonons, permittivity and Born charges with their ground state (14 atoms, 135 k-points, further k-points of its own for the field's response): 37 s on 16 vCPUs (AMD EPYC)."]}}